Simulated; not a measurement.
{"material": "amorphous SiO₂/largely crystalline HfO₂ with an oxide layer of 50% V and 50% Y", "family": "dipole layers between amorphous silica and largely crystalline hafnia", "design": {"dopant": "V", "codopant": "Y", "share": 50}, "added_cations_1e14_per_cm2": {"V": 3.63, "Y": 3.63}, "method": "Learned potentials made this structure. NEP89 quenched the two films, and PET-MAD relaxed them, and then, with every mass set to 25 u, melted the middle of the stack at 5000 K, held it at 3200 K for 4.5 ps, cooled it to 1400 K in 9 ps and then to 100 K, and relaxed it. r²SCAN at 500 eV (PAW, Γ point, dipole correction) then relaxed it for up to 12 steps, towards 0.12 eV/Å. Atoms tagged 0 stayed where the potentials put them, and those tagged 2 moved as one body. The undoped stacks' and crystalline oxides' values were calculated beforehand in the DFT code, with the same PAW files. A threshold shift is the vacuum step of a blank, which is the same stack with a layer of HfO₂, less this stack's.", "check_against_measurements": "This method missed its check: for six elements, differences between mean shifts were 0.32 V off, where 0.25 was allowed and predicting no change gives 0.44. That supports a large change's direction, and not its size. The other quantities are unchecked. No measured shift was compared for V. Measured with Y alone, in other stacks: −0.14 V for 0.1 nm of its oxide, and −0.22 V for 0.7 nm (Zheng et al., IEEE Transactions on Electron Devices, 2022).", "limits": "There is no silicon channel, gate metal or fixed charge, and the layer was put at the interface by hand. The potentials have no explicit long-range electrostatics. PET-MAD's energies favour large dipoles more than r²SCAN's do, so it probably exaggerates differences between layers. The slab's free faces can set its gap. The melt's height is fixed by an assumed volume for each oxide, which the added thickness mostly repeats.", "note": "This is one small glass. Its step scatters from glass to glass by 0.6 to 1.2 V, depending on the layer, so only the mean of many is a prediction. A state's shares are as the DFT code divides it among the atoms, and another division would give other shares.", "zero_of_the_shifts": "The blank only adds HfO₂ to HfO₂, which should shift nothing, yet its vacuum step lies 0.26 ± 0.05 V from that of the stack with no layer, for an unknown cause. So the zero of these shifts is unsure by about that much, and those from the blank were mostly more negative than the measured ones. This layer's mean shift is negative from the blank and positive from the stack with no layer, so the calculation doesn't show which way it moves a threshold.", "threshold_shift_of_all_cells_V": {"mean": -0.261, "standard_error": 0.068, "cells": 127, "mean_from_the_stack_with_no_layer": 0.007}, "r2SCAN": {"vacuum_step_hafnia_less_silica_eV": -2.41, "slab_gap_eV": 2.161, "highest_filled_state_shares": {"O": 0.95, "Si": 0.03, "Hf": 0.0, "Y": 0.02, "V": 0.0}, "lowest_empty_state_shares": {"O": 0.26, "Si": 0.01, "Hf": 0.02, "Y": 0.01, "V": 0.7}, "threshold_shift_V": 1.144, "largest_force_left_eV_per_angstrom": 0.115, "dopants": {"V": {"effective_coordination_number": 4.05, "oxygen_bond_angstrom": 1.733, "share_of_its_oxygens_on_Si": 0.22, "share_of_its_oxygens_on_Hf": 0.61}, "Y": {"effective_coordination_number": 5.2, "oxygen_bond_angstrom": 2.241, "share_of_its_oxygens_on_Si": 0.3, "share_of_its_oxygens_on_Hf": 0.6}}, "Si_O_Si_bridges": 43, "oxygens_on_one_Si": 10, "O_O_bonds": 0}, "structure_from_the_learned_potentials": {"cell_angstrom": [10.5, 10.5, 30.0], "elements": "O O Si O O O O O O Si Si O Si Si Si O O O Si O O O Si O O O Si Si O O Si O O O Si O Si O O Si O O O O O Si O Si O Si Si O O Si Si Si O O O O O Si O O O O Si Si O O O O Hf O O Hf Hf O O Hf O O O Hf O O O O O O O O O Hf O O O Hf Hf O O Hf O Hf O O Hf O Hf O Hf O O O Hf O Hf Hf O O O O O Hf Hf O Hf Hf Hf Hf O O O O O O Hf O O O O Hf O O O O O O O Y O O O O Y V O Y O O O Y V V V O O O", "tags": "011110111000001011111011111000010110111000100010011000110110111011010101211221211111222112112222112221111222212121111222221121121111112211222222111111111111111111111111", "positions_angstrom": [[4.499, 5.243, 8.242], [1.957, 2.681, 9.956], [6.064, 3.902, 13.179], [8.646, 7.017, 13.708], [4.706, 7.296, 10.026], [5.368, 9.921, 8.072], [7.481, 4.7, 13.247], [9.798, 0.137, 10.226], [10.161, 5.072, 13.638], [0.792, 3.009, 8.892], [7.914, 2.068, 6.618], [8.447, 5.785, 8.751], [2.76, 0.124, 5.878], [0.438, 2.083, 6.108], [8.709, 6.756, 10.029], [2.792, 8.955, 5.464], [2.461, 6.04, 13.048], [9.884, 7.903, 9.982], [0.333, 5.139, 15.128], [8.975, 5.822, 11.345], [1.185, 9.197, 11.379], [0.823, 3.657, 5.723], [6.093, 7.031, 10.888], [6.089, 1.108, 10.048], [9.224, 9.148, 12.306], [8.231, 1.835, 11.485], [1.919, 2.238, 11.533], [3.788, 9.513, 8.265], [1.086, 4.467, 8.174], [6.609, 2.054, 5.613], [2.963, 7.455, 6.295], [7.389, 7.679, 10.175], [4.731, 3.863, 5.988], [5.95, 2.912, 11.927], [4.568, 5.658, 9.791], [4.02, 1.155, 5.459], [3.269, 4.853, 12.366], [9.586, 4.983, 16.191], [6.088, 7.38, 12.418], [8.201, 5.135, 7.294], [9.337, 1.757, 5.865], [6.716, 5.608, 6.725], [0.359, 1.911, 11.908], [8.079, 3.522, 7.322], [2.84, 0.066, 7.497], [6.01, 0.874, 8.487], [6.04, 5.402, 10.506], [5.057, 2.26, 6.145], [9.622, 5.495, 6.524], [9.664, 1.663, 10.824], [6.638, 1.51, 11.519], [3.342, 8.028, 7.772], [1.396, 0.926, 5.417], [5.08, 5.308, 6.713], [2.717, 9.799, 11.273], [8.788, 5.607, 12.946], [7.493, 1.018, 7.809], [2.746, 0.869, 11.707], [4.714, 4.779, 13.148], [1.676, 6.366, 6.312], [3.424, 5.043, 10.734], [8.936, 8.578, 13.791], [9.881, 2.812, 9.683], [4.261, 6.503, 5.914], [3.35, 9.696, 9.808], [5.99, 0.295, 15.922], [0.707, 5.04, 6.661], [10.126, 9.214, 10.935], [0.707, 1.94, 7.69], [2.533, 3.392, 12.468], [5.08, 1.998, 7.758], [6.28, 0.382, 12.548], [9.069, 4.683, 23.044], [5.467, 10.02, 20.921], [6.896, 5.722, 18.792], [3.817, 2.096, 24.149], [7.317, 2.097, 24.151], [8.086, 1.959, 16.089], [5.566, 6.045, 24.524], [0.046, 9.135, 20.01], [1.811, 10.258, 20.895], [2.512, 2.28, 20.245], [9.033, 10.262, 20.986], [7.251, 9.122, 16.628], [0.313, 8.819, 22.768], [9.07, 3.24, 24.573], [3.817, 8.818, 22.765], [3.236, 4.0, 16.826], [3.849, 10.243, 18.761], [3.821, 6.097, 22.565], [3.274, 1.588, 15.521], [9.513, 6.112, 18.609], [7.311, 8.817, 22.766], [9.062, 9.931, 23.051], [7.315, 6.098, 22.565], [9.062, 0.797, 24.523], [2.203, 5.007, 20.831], [0.241, 5.721, 20.285], [5.565, 9.935, 23.054], [7.321, 3.568, 22.757], [2.066, 3.238, 24.567], [0.633, 1.691, 20.647], [5.507, 1.967, 20.124], [1.78, 7.324, 17.84], [9.178, 7.655, 20.542], [0.317, 6.099, 22.564], [5.57, 4.685, 23.042], [5.566, 0.8, 24.53], [0.314, 7.342, 24.154], [10.49, 0.687, 19.148], [3.815, 7.343, 24.154], [5.813, 4.814, 20.954], [9.061, 8.486, 24.578], [3.604, 7.282, 18.853], [6.361, 3.644, 19.07], [5.655, 7.372, 20.548], [7.562, 6.459, 20.538], [0.315, 2.095, 24.147], [2.065, 6.043, 24.52], [3.819, 3.567, 22.755], [2.065, 0.796, 24.521], [0.313, 0.848, 22.564], [8.007, 3.956, 17.764], [7.254, 0.578, 20.332], [7.312, 7.342, 24.155], [1.246, 7.493, 19.958], [2.332, 3.808, 18.815], [2.065, 9.93, 23.049], [5.173, 8.736, 19.125], [4.135, 5.922, 20.399], [1.949, 8.819, 16.368], [1.165, 3.714, 15.081], [0.269, 3.459, 19.7], [1.353, 5.458, 18.376], [3.823, 0.848, 22.566], [2.065, 8.486, 24.576], [3.894, 0.842, 20.437], [8.942, 4.974, 20.974], [7.312, 0.848, 22.567], [0.317, 3.568, 22.753], [5.562, 8.489, 24.583], [2.069, 4.682, 23.042], [9.066, 6.045, 24.522], [5.568, 3.242, 24.568], [7.642, 9.146, 14.594], [7.953, 2.174, 19.443], [4.051, 8.698, 14.881], [1.41, 2.479, 17.539], [5.411, 8.542, 17.191], [9.551, 2.281, 17.778], [9.057, 10.02, 16.861], [7.032, 9.728, 18.81], [10.34, 8.856, 14.663], [1.232, 6.389, 15.691], [5.504, 9.144, 13.361], [6.448, 2.012, 15.939], [7.862, 7.168, 16.742], [3.827, 10.117, 16.401], [5.757, 2.658, 17.368], [0.667, 0.632, 16.045], [4.258, 4.387, 19.107], [2.247, 7.864, 14.061], [2.312, 2.859, 16.073], [8.452, 5.662, 17.425], [0.164, 9.635, 16.302], [6.024, 2.999, 14.574], [3.467, 8.969, 12.406], [0.27, 8.712, 18.048]]}, "structure_after_r2SCAN": {"cell_angstrom": [10.5, 10.5, 30.0], "elements": "O O Si O O O O O O Si Si O Si Si Si O O O Si O O O Si O O O Si Si O O Si O O O Si O Si O O Si O O O O O Si O Si O Si Si O O Si Si Si O O O O O Si O O O O Si Si O O O O Hf O O Hf Hf O O Hf O O O Hf O O O O O O O O O Hf O O O Hf Hf O O Hf O Hf O O Hf O Hf O Hf O O O Hf O Hf Hf O O O O O Hf Hf O Hf Hf Hf Hf O O O O O O Hf O O O O Hf O O O O O O O Y O O O O Y V O Y O O O Y V V V O O O", "tags": "011110111000001011111011111000010110111000100010011000110110111011010101211221211111222112112222112221111222212121111222221121121111112211222222111111111111111111111111", "positions_angstrom": [[4.499, 5.243, 8.242], [1.953, 2.675, 9.96], [6.027, 3.892, 13.08], [8.541, 6.945, 13.708], [4.692, 7.342, 9.996], [5.368, 9.921, 8.072], [7.47, 4.627, 13.205], [9.851, 0.138, 10.261], [10.154, 5.089, 13.534], [0.792, 3.009, 8.892], [7.914, 2.068, 6.618], [8.447, 5.785, 8.751], [2.76, 0.124, 5.878], [0.438, 2.083, 6.108], [8.692, 6.789, 9.989], [2.792, 8.955, 5.464], [2.411, 6.01, 13.006], [9.892, 7.911, 9.969], [0.277, 5.088, 15.039], [8.921, 5.864, 11.315], [1.166, 9.152, 11.464], [0.823, 3.657, 5.723], [6.09, 7.118, 10.844], [6.088, 1.027, 10.061], [9.175, 9.086, 12.287], [8.223, 1.794, 11.489], [1.906, 2.243, 11.533], [3.788, 9.513, 8.265], [1.086, 4.467, 8.174], [6.609, 2.054, 5.613], [2.963, 7.455, 6.295], [7.382, 7.732, 10.091], [4.731, 3.863, 5.988], [5.937, 2.938, 11.8], [4.574, 5.699, 9.778], [4.02, 1.155, 5.459], [3.262, 4.855, 12.318], [9.487, 5.007, 16.051], [6.122, 7.529, 12.36], [8.201, 5.135, 7.294], [9.337, 1.757, 5.865], [6.716, 5.608, 6.725], [0.344, 1.957, 11.93], [8.079, 3.522, 7.322], [2.84, 0.066, 7.497], [6.01, 0.874, 8.487], [6.039, 5.477, 10.518], [5.057, 2.26, 6.145], [9.622, 5.495, 6.524], [9.666, 1.67, 10.835], [6.624, 1.502, 11.509], [3.342, 8.028, 7.772], [1.396, 0.926, 5.417], [5.08, 5.308, 6.713], [2.69, 9.795, 11.264], [8.739, 5.578, 12.891], [7.493, 1.018, 7.809], [2.694, 0.853, 11.72], [4.719, 4.827, 13.078], [1.676, 6.366, 6.312], [3.421, 5.071, 10.702], [8.833, 8.502, 13.75], [9.879, 2.806, 9.686], [4.261, 6.503, 5.914], [3.297, 9.702, 9.796], [5.842, 0.142, 15.739], [0.707, 5.04, 6.661], [10.12, 9.197, 10.947], [0.707, 1.94, 7.69], [2.568, 3.379, 12.462], [5.08, 1.998, 7.758], [6.234, 0.457, 12.62], [8.984, 4.488, 22.942], [5.374, 9.809, 20.831], [6.791, 5.465, 18.662], [3.733, 1.901, 24.047], [7.233, 1.902, 24.049], [7.956, 1.802, 15.827], [5.482, 5.85, 24.422], [-0.117, 8.88, 19.872], [1.742, 10.054, 20.813], [2.418, 2.047, 20.088], [8.998, 10.172, 20.878], [7.17, 8.963, 16.6], [0.229, 8.624, 22.666], [8.986, 3.045, 24.471], [3.732, 8.623, 22.663], [3.153, 3.745, 16.71], [3.75, 10.069, 18.681], [3.737, 5.902, 22.464], [3.071, 1.388, 15.361], [9.381, 5.872, 18.581], [7.227, 8.622, 22.664], [8.977, 9.736, 22.949], [7.231, 5.903, 22.464], [8.978, 0.602, 24.421], [2.141, 4.784, 20.726], [0.175, 5.417, 20.174], [5.48, 9.74, 22.952], [7.237, 3.373, 22.655], [1.982, 3.043, 24.465], [0.526, 1.421, 20.501], [5.435, 1.763, 20.013], [1.635, 7.128, 17.716], [8.938, 7.56, 20.429], [0.233, 5.904, 22.462], [5.485, 4.49, 22.94], [5.481, 0.605, 24.428], [0.23, 7.147, 24.052], [10.473, 0.414, 18.968], [3.731, 7.148, 24.052], [5.733, 4.605, 20.848], [8.977, 8.291, 24.476], [3.476, 7.101, 18.765], [6.289, 3.403, 18.891], [5.572, 7.151, 20.411], [7.46, 6.217, 20.412], [0.231, 1.9, 24.046], [1.98, 5.848, 24.418], [3.735, 3.372, 22.654], [1.981, 0.601, 24.419], [0.229, 0.653, 22.462], [7.971, 3.74, 17.59], [7.157, 0.383, 20.232], [7.227, 7.147, 24.053], [1.076, 7.252, 19.852], [2.246, 3.588, 18.692], [1.98, 9.735, 22.947], [5.046, 8.538, 19.028], [4.058, 5.699, 20.27], [1.797, 8.813, 16.389], [1.03, 3.628, 15.015], [0.206, 3.24, 19.645], [1.267, 5.242, 18.266], [3.739, 0.653, 22.464], [1.981, 8.291, 24.474], [3.808, 0.654, 20.351], [8.857, 4.764, 20.884], [7.228, 0.653, 22.465], [0.233, 3.373, 22.652], [5.478, 8.294, 24.481], [1.985, 4.487, 22.94], [8.981, 5.85, 24.42], [5.484, 3.047, 24.467], [7.57, 9.082, 14.575], [7.866, 1.921, 19.259], [3.898, 8.593, 14.843], [1.264, 2.304, 17.426], [5.305, 8.413, 17.098], [9.425, 1.884, 17.54], [8.93, 9.977, 16.884], [6.924, 9.537, 18.731], [10.222, 8.743, 14.656], [1.197, 6.308, 15.65], [5.433, 9.197, 13.399], [6.322, 1.854, 15.719], [7.77, 7.053, 16.756], [3.719, 10.003, 16.36], [5.682, 2.453, 17.204], [0.436, 0.562, 15.912], [4.175, 4.182, 18.978], [2.154, 7.866, 13.9], [2.155, 2.674, 15.95], [8.352, 5.473, 17.34], [0.048, 9.532, 16.253], [5.889, 2.934, 14.435], [3.468, 8.956, 12.369], [0.037, 8.41, 17.918]]}, "run_times": ["melt and quench of 2 cells with the learned potential PET-MAD, 64 runs (168 atoms): 2,280 to 5,525 s each on 4 vCPUs (AMD EPYC, Intel Xeon).", "r²SCAN relaxation, 128 runs (168 atoms): 89 to 735 s each on 16 vCPUs (AMD EPYC, Intel Xeon).", "HSE06 single point, 4 runs (168 atoms): 454 to 712 s each on 16 vCPUs (AMD EPYC)."]}